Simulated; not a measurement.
{"formula": "Cs2BaPu3O12", "space_group": "P-1", "property": "refractive index and optical absorption", "method": {"name": "r²SCAN by independent particles, moved to HSE06's gap, without excitons, local fields, phonons or spin–orbit coupling", "program": "dft", "known_error": "We have no test on magnets, and in our tests on 54 other crystals with direct gaps over 1.2 eV, it missed the refractive index measured below the gap by 3% on average."}, "notes": ["Spin–orbit coupling, which is left out, splits a partly filled f shell, and may change the gap and this spectrum markedly.", "The onsets share the error of HSE06's gap. We have no test on such magnets, and in our tests on four magnetic dioxides of actinides HSE06 missed the measured gap by 0.3 eV on average.", "Coordinates of k are in the reciprocal axes of the conventional cell.", "The remaining notes are on the crystal's structure and ground state.", "A partly filled 5f shell has several states in r²SCAN, and a calculation can end in one that is up to 0.1 eV per atom above the lowest, with another gap and another ranking of the magnetic orders. An order of the 5f electrons can distort a crystal far more here than it really does: in our tests it strained a cubic one by 3.5%.", "r²SCAN puts the filled 5f levels of plutonium too high and the empty ones too low, so the real gap may be much wider than r²SCAN's, as it was by 1.5 to 2 eV in our tests of three dioxides.", "With spin–orbit coupling a gap in r²SCAN is usually too narrow, so it needn't be nearer the real one than the gap without.", "r²SCAN can choose the wrong magnetic order, or give one to a crystal that really has none."], "caution": "Some of these results are doubtful; see the notes after them.", "structure": {"cell": {"a": 7.338, "b": 7.648, "c": 7.683, "alpha": 62.77, "beta": 63.32, "gamma": 63.58}, "sites": [["Cs", "2i", 0.3666, 0.3876, 0.3923], ["Ba", "1a", 0, 0, 0], ["Pu", "1b", 0, 0, 0.5], ["Pu", "1c", 0, 0.5, 0], ["Pu", "1d", 0.5, 0, 0], ["O", "2i", 0.0127, 0.6959, 0.6859], ["O", "2i", 0.1916, 0.9906, 0.5976], ["O", "2i", 0.196, 0.5938, 0.9893], ["O", "2i", 0.2306, 0.2696, 0.8891], ["O", "2i", 0.2429, 0.8872, 0.2594], ["O", "2i", 0.4702, 0.8836, 0.8623]], "relaxed_in": "r²SCAN", "starting_structure": "a calculated one from the Alexandria database"}, "values": {"refractive_index_at_long_wavelengths": 2.09, "electronic_permittivity": 4.36, "refractive_index_at_589_nm": 2.2, "refractive_index_at_589_nm_by_polarisation": {"at 26° from a": 2.1, "at 41° from b": 2.23, "at 50° from c": 2.28}, "birefringence_at_long_wavelengths": 0.087, "birefringence_at_589_nm": 0.179, "abbe_number": null, "onset_of_direct_absorption_at_1_per_μm_eV": 2.74, "onset_above_band_gap_eV": 0.06, "onset_of_direct_absorption_at_10_per_μm_eV": 3.56, "direct_absorption_at_589_nm_per_μm": 0, "efficiency_of_an_ideal_solar_cell_0.5_μm_thick_by_direct_absorption_percent": 7.5}, "ground_state": {"method": "r²SCAN", "program": "dft", "energy_above_hull_meV_per_atom": 1, "magnetic_order": "ferrimagnetic"}, "notes_on_the_results": {"notes": ["Every transition is moved up by 1.60 eV, which makes the least direct gap 2.74 eV, as in HSE06. The band gap in HSE06 is 2.68 eV, and without phonons nothing is absorbed between the two.", "The transition across r²SCAN's least direct gap, at the zone-boundary point k = (0, 0.5, 0), is forbidden or nearly so: its Kane energy 2|p|²/m is under 0.01 eV. No transition at that point up to 3.0 eV higher has a mean Kane energy of 1 eV.", "Some polarisation reaches 1 per μm at 2.74 eV, and at 3.62 eV all of them do, a spread of 0.88 eV. The first polarisation lies at 46° from b and the last at 37° from b, 79° apart.", "Up to 10 eV, the mean ε₂, smoothed by 0.1 eV, has peaks of 3.9 at 3.9 eV, 3.0 at 6.5 eV and 3.3 at 7.4 eV.", "The mean index rises by 0.1267 from 656 to 486 nm, for an Abbe number of 9.5, which doesn't count, since the crystal absorbs at or near those wavelengths.", "Sunlight (AM1.5G) offers 4.2 mA/cm² above the band gap of 2.68 eV, of which a film 500 nm thick on a mirror, with no reflection at its front, absorbs 3.4 by direct transitions. With only the radiative loss of a perfect absorber with that gap, a film's efficiency would be 7.5%. That is as uncertain as the absorption near the edge.", "The shift exceeds the gap that it corrects, so the strength of the absorption near the edge is uncertain. Where that absorption is strong, the index is uncertain too, even at long wavelengths. In a magnet one shift for all transitions is crude, and those within an ion's own shell, which colour many such crystals, are missing. With Pu, spin–orbit coupling could lower the edge by anything from almost nothing to about 1.2 eV, and no value from this spectrum is corrected for that. If p, d or f levels of Pu form a band edge, spin–orbit coupling mixes them, which can brighten a weak or forbidden transition, though not one that parity forbids, and can shrink the spread between polarisations. r²SCAN misplaces the f levels of Pu, so the transitions from or to them are unreliable.", "The remaining notes are on the crystal's structure and ground state.", "The crystal's relaxation began in space group R-3m with 18 atoms in the primitive cell, and didn't keep that symmetry.", "The ground state's moments on plutonium are the spins alone, without the orbital moments that spin–orbit coupling brings. The real moments on plutonium, and their order, may be quite different, or they may vanish."]}, "run_times": {"this_property": ["HSE06 single point with band energies, 2 runs (18 atoms, 3×3×3 k-mesh, bands at 7 k-points, spin-polarised): 8.5 to 8.8 min each on 16 vCPUs (AMD EPYC).", "PBEsol+U single point, 2 runs (18 atoms, 12 k-points, spin-polarised): 32 to 68 s each on 4 vCPUs (Intel Xeon).", "PBEsol+U search for the lowest filling of the orbitals (18 atoms, 12 k-points, spin-polarised, light settings): 2.0 min on 4 vCPUs (Intel Xeon).", "r²SCAN single point with independent-particle optics, 2 runs (18 atoms, 5×5×5 k-mesh, spin-polarised): 74 s (1 k-point for the optics, 66 empty bands) and 32 min (106 empty bands, k·p interpolation between the k-points) on 16 vCPUs.", "Together these used 14 vCPU-hours."]}}